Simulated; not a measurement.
{"formula": "RbSr(CO3)F", "space_group": "P-6m2", "property": "electronic permittivity and Born charges", "method": {"name": "HSE06 perturbation theory, with the ions held, on the structure from r²SCAN", "program": "dft", "known_error": "In our tests of HSE06 on 19 crystals without moments, the electronic permittivity was typically 2% from the measured one, and at worst 35% too low."}, "notes": ["The indices and the reflectance, at normal incidence, hold well below the gap and above the vibrations, and the polarisability is by Clausius and Mossotti's relation. A single permittivity is a mean over directions, and the single index and the reflectance follow from the mean electronic permittivity. The principal indices are listed lowest first, and the birefringence is their spread.", "Tensors have x along a and y in the plane of a and b, and a Born tensor is that of the atom at its site's listed position, with a row for each direction of the field.", "The structure's stability wasn't tested in HSE06.", "The remaining notes are on the crystal's structure and ground state.", "The gap in r²SCAN is typically 20 to 30% too narrow, by our tests."], "values": {"electronic_permittivity": 2.26, "refractive_index": 1.5, "principal_refractive_indices": [1.436, 1.537, 1.537], "birefringence": 0.101, "reflectance_below_the_gap": 0.041, "electronic_polarisability_Å3_per_formula_unit": 8.22, "electronic_permittivity_tensor": [[2.36, 0, 0], [0, 2.36, 0], [0, 0, 2.06]], "born_charges_e": [{"site": "Rb", "mean": 1.25, "tensor": [[1.18, 0, 0], [0, 1.18, 0], [0, 0, 1.37]]}, {"site": "Sr", "mean": 2.41, "tensor": [[2.45, 0, 0], [0, 2.45, 0], [0, 0, 2.34]]}, {"site": "C", "mean": 2.05, "tensor": [[3.0, 0, 0], [0, 3.0, 0], [0, 0, 0.17]]}, {"site": "O", "mean": -1.5, "tensor": [[-2.1, 0.38, 0], [0.38, -1.67, 0], [0, 0, -0.72]]}, {"site": "F", "mean": -1.22, "tensor": [[-0.98, 0, 0], [0, -0.98, 0], [0, 0, -1.7]]}]}, "structure": {"cell": {"a": 5.291, "c": 4.794}, "sites": [["Rb", "1a", 0, 0, 0], ["Sr", "1d", "1/3", "2/3", 0.5], ["C", "1f", "2/3", "1/3", 0.5], ["O", "3k", 0.8073, 0.1927, 0.5], ["F", "1c", "1/3", "2/3", 0]], "relaxed_in": "r²SCAN", "starting_structure": "a measured one from the Crystallography Open Database"}, "ground_state": {"method": "r²SCAN", "program": "dft", "energy_above_hull_meV_per_atom": 0, "magnetic_order": "none"}, "run_times": {"this_property": ["HSE06 single point (7 atoms, 3×3×3 k-mesh): 6 s on 16 vCPUs (AMD EPYC).", "HSE06 DFPT permittivity and Born charges with their ground state (7 atoms, 3×3×3 k-mesh, further k-points of its own for the field's response): 15 s on 16 vCPUs (AMD EPYC).", "Together these used 5.6 vCPU-minutes."]}}